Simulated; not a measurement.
{"formula": "MgRh4Sn3", "space_group": "I4/mmm", "property": "plasma frequency and Fermi velocity", "method": {"name": "r²SCAN", "program": "The DFT code and BoltzTraP2 26.3.1", "known_error": "In our tests on 28 metals, its plasma frequencies missed the measured ones by 13% in the median and were mostly too high, most of all in the magnets Fe and FeSn, at 1.7 and 2.6 times the measured."}, "notes": ["BoltzTraP2 interpolated the bands from 957 irreducible k-points. The sums over the Fermi surface are at 300 K, without spin–orbit coupling. The plasma frequency is Drude's, unscreened. All electrons are taken to have one mean free path λ, which isn't calculated. Correlations that make electrons heavier are left out."], "structure": {"cell": {"a": 4.35, "c": 13.765}, "sites": [["Mg", "2a", 0, 0, 0], ["Rh", "8g", 0, 0.5, 0.1264], ["Sn", "2b", 0, 0, 0.5], ["Sn", "4e", 0, 0, 0.2467]], "relaxed_in": "r²SCAN", "starting_structure": "a calculated one from the Alexandria database"}, "values": {"plasma_frequency_eV": 4.89, "rms_fermi_velocity_1e5_m_per_s": 5.89, "resistivity_times_mean_free_path_1e-16_ohm_m2": 13.7, "lowest_plasma_frequency_eV": 4.21, "highest_plasma_frequency_eV": 6.03, "resistivity_times_mean_free_path_along_best_axis_1e-16_ohm_m2": 10.6, "resistivity_times_mean_free_path_along_worst_axis_1e-16_ohm_m2": 16.1}, "ground_state": {"method": "r²SCAN", "program": "dft", "energy_above_hull_meV_per_atom": 98, "magnetic_order": "none"}, "notes_on_the_results": {"notes": ["The plasma frequency is 4.21 eV in the ab plane and 6.03 along c, with a root mean square of 4.89. On their own k-mesh, these sums have 0.43 states per eV and atom at the Fermi level.", "The resistivity times λ is 16.1 × 10⁻¹⁶ Ω m² in the ab plane and 10.6 along c, with a harmonic mean of 13.7."]}, "run_times": {"this_property": ["r²SCAN single point with band energies, 2 runs (8 atoms, 400 k-points): 23 s (bands at 65 k-points) and 33 s (bands at 161 k-points) on 4 vCPUs (Intel Xeon).", "r²SCAN single point with band energies, 5 runs (8 atoms, 400 k-points): from 14 s (bands at 387 k-points) to 30 s (bands at 320 k-points) on 16 vCPUs (Intel Xeon), summing to 96 s.", "BoltzTraP2, band interpolation and Boltzmann transport, 4 runs (8 atoms, 7 bands): from 8 s (65 irreducible k-points) to 12 s (957 irreducible k-points) on 4 vCPUs (AMD EPYC), summing to 39 s.", "Together these used 32 vCPU-minutes."]}}